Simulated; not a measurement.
{"series": "On surfaces of Al₂O₃ that end in a halide, In(CH₃)₃ hands one CH₃ to a metal atom, and leaves with one of the surface's halogen atoms", "what_changes": "the face or the site", "about": "These values are gathered from the members' own records, and the series may have further members that aren't given here. A pair of members is compared in the methods that have both. The methods disagree on it if two put it in opposite orders, each by more than any stated margin, and it's otherwise too close to tell if one is within that margin. Signs are counted likewise. A percentage is null where the mean size is within the margin. Agreement between methods doesn't show that they're right.", "quantities": [{"quantity": "the largest rise on the whole way from the reactants to the products, any desorption included, in eV", "methods_and_checks": ["A model of a step in thermal atomic layer etching. Materials and reagents are varied systematically, so this pair needn't be a known or workable etch. A star marks what is bound to the surface. Each gas is the one written molecule, though some would condense or form dimers, as those of Al and Ga do strongly. Plane-wave PAW DFT on slabs in the DFT code, with no zero-point terms. A learned potential proposed the structures, r²SCAN+rVV10 converged them, and any other method is a single point on those. This sort missed our check against the temperatures at which chlorosilanes begin to exchange Cl for F on fluoride powders, which tests only an order. Over 14 cases, the path's highest point over the free reagent in r²SCAN+rVV10 put 16 of 22 like pairs (73%) in the measured order, where the mark was 75% and chance gives 50%. No other reagent or sort of surface was tested. Si(CH₃)₄, which doesn't react, lay above SiCl₄ on 5 of the 5 fluorides that have both values, where the mark was 5 of 6. No single step's measured barrier was found. RPBE has no dispersion term, so can put a state that dispersion binds, as it does a large adsorbed molecule, far too high. The methods' agreement is therefore also counted without it. A search with twice the effort and another seed led DFT to a highest saddle or a product over 0.1 eV lower in 8 of 28 repeated cases (by up to 1.19 eV), and to another sort of outcome in 3. On bare oxides alone, it found a lower one in 4 of 7. "], "members": [{"member": "amorphous Al₂O₃ with 7.2 F per nm²", "note": "F* + In(CH₃)₃ → CH₃* + InF(CH₃)₂. In goes to a terminal F that isn't bonded to that Al atom. The In–F bond is already made at the path's start, and its forming may have a barrier. The barrier counts from a state in which one of the gas's ligands is also bonded to another metal atom than the reacting one, and so includes its release from there. In r²SCAN+rVV10 this path's own products lie 0.9 eV above the saddle. In r²SCAN+rVV10 another proposed path, which wasn't followed, has a saddle 0.3 eV lower. It's on the prepared surface, which can rebuild to a lower form. In r²SCAN+rVV10 it is the leaving molecule's desorption (with any later settling of the surface), after the exchange, from the most strongly bound state that a separate search found, into which no path was calculated. Along the path alone it's 1.56 eV. Its own record lists a doubt.", "r²SCAN+rVV10": 2.3, "HSE06-D3(BJ)": 2.27, "rev-vdW-DF2": 2.07, "RPBE": 1.37, "ωB97M-V": 2.23}, {"member": "fluorinated α-Al₂O₃(0001), with 10.2 F per nm²", "note": "F* + In(CH₃)₃ → CH₃* + InF(CH₃)₂. In goes to a terminal F of the same Al atom. It's on the prepared surface, which can rebuild to a lower form. No saddle was found on its path, and the barrier is unknown."}, {"member": "fluorinated α-Al₂O₃(0001), with 15.3 F per nm²", "note": "F* + In(CH₃)₃ → CH₃* + InF(CH₃)₂. In goes to a bridging F of the same Al atom. In r²SCAN+rVV10 this path's own products lie 0.7 eV above the saddle. Its own record lists a doubt.", "r²SCAN+rVV10": 2.09, "HSE06-D3(BJ)": 2.13, "rev-vdW-DF2": 1.89, "RPBE": 2.04, "ωB97M-V": 2.12}], "agreement": {"margin": 0.03, "all methods but RPBE": {"on_each_member's_sign": {"agree": 2, "disagree": 0}, "on_each_pair's_order": {"agree": 1, "disagree": 0}}, "all methods": {"on_each_member's_sign": {"agree": 2, "disagree": 0}, "on_each_pair's_order": {"agree": 0, "disagree": 1}}, "HSE06-D3(BJ) against r²SCAN+rVV10": {"on_each_member's_sign": {"agree": 2, "disagree": 0}, "on_each_pair's_order": {"agree": 1, "disagree": 0}, "mean_difference": 0.005, "mean_absolute_difference_as_percent_of_the_mean_size": 1.6, "mean_absolute_difference_in_changes_between_members_as_percent_of_their_mean_size": 33.3}, "rev-vdW-DF2 against r²SCAN+rVV10": {"on_each_member's_sign": {"agree": 2, "disagree": 0}, "on_each_pair's_order": {"agree": 1, "disagree": 0}, "mean_difference": -0.215, "mean_absolute_difference_as_percent_of_the_mean_size": 9.8, "mean_absolute_difference_in_changes_between_members_as_percent_of_their_mean_size": 14.3}, "ωB97M-V against r²SCAN+rVV10": {"on_each_member's_sign": {"agree": 2, "disagree": 0}, "on_each_pair's_order": {"agree": 1, "disagree": 0}, "mean_difference": -0.02, "mean_absolute_difference_as_percent_of_the_mean_size": 2.3, "mean_absolute_difference_in_changes_between_members_as_percent_of_their_mean_size": 47.6}, "RPBE against r²SCAN+rVV10": {"on_each_member's_sign": {"agree": 2, "disagree": 0}, "on_each_pair's_order": {"agree": 0, "disagree": 1}, "mean_difference": -0.49, "mean_absolute_difference_as_percent_of_the_mean_size": 22.3, "mean_absolute_difference_in_changes_between_members_as_percent_of_their_mean_size": 419.0}}}, {"quantity": "the adsorption energy, in eV", "methods_and_checks": ["A model of a step in thermal atomic layer etching. Materials and reagents are varied systematically, so this pair needn't be a known or workable etch. A star marks what is bound to the surface. Each gas is the one written molecule, though some would condense or form dimers, as those of Al and Ga do strongly. Plane-wave PAW DFT on slabs in the DFT code, with no zero-point terms. A learned potential proposed the structures, r²SCAN+rVV10 converged them, and any other method is a single point on those. This sort missed our check against the temperatures at which chlorosilanes begin to exchange Cl for F on fluoride powders, which tests only an order. Over 14 cases, the path's highest point over the free reagent in r²SCAN+rVV10 put 16 of 22 like pairs (73%) in the measured order, where the mark was 75% and chance gives 50%. No other reagent or sort of surface was tested. Si(CH₃)₄, which doesn't react, lay above SiCl₄ on 5 of the 5 fluorides that have both values, where the mark was 5 of 6. No single step's measured barrier was found. RPBE has no dispersion term, so can put a state that dispersion binds, as it does a large adsorbed molecule, far too high. The methods' agreement is therefore also counted without it. A search with twice the effort and another seed led DFT to a highest saddle or a product over 0.1 eV lower in 8 of 28 repeated cases (by up to 1.19 eV), and to another sort of outcome in 3. On bare oxides alone, it found a lower one in 4 of 7. "], "members": [{"member": "amorphous Al₂O₃ with 7.2 F per nm²", "note": "No reliable value was found."}, {"member": "fluorinated α-Al₂O₃(0001), with 10.2 F per nm²", "note": "F* + In(CH₃)₃ → CH₃* + InF(CH₃)₂. The gas is bound as an adduct, by its In to the surface's F. It's on the prepared surface, which can rebuild to a lower form. Its own record lists a doubt.", "r²SCAN+rVV10": -1.4, "HSE06-D3(BJ)": -1.34, "rev-vdW-DF2": -1.14, "RPBE": -0.28, "ωB97M-V": -1.29}, {"member": "fluorinated α-Al₂O₃(0001), with 15.3 F per nm²", "note": "F* + In(CH₃)₃ → CH₃* + InF(CH₃)₂. Its own record lists a doubt.", "r²SCAN+rVV10": -0.45, "HSE06-D3(BJ)": -0.55, "rev-vdW-DF2": -0.36, "RPBE": 0.26, "ωB97M-V": -0.46}], "agreement": {"margin": 0.03, "all methods but RPBE": {"on_each_member's_sign": {"agree": 2, "disagree": 0}, "on_each_pair's_order": {"agree": 1, "disagree": 0}}, "all methods": {"on_each_member's_sign": {"agree": 1, "disagree": 1}, "on_each_pair's_order": {"agree": 1, "disagree": 0}}, "HSE06-D3(BJ) against r²SCAN+rVV10": {"on_each_member's_sign": {"agree": 2, "disagree": 0}, "on_each_pair's_order": {"agree": 1, "disagree": 0}, "mean_difference": -0.02, "mean_absolute_difference_as_percent_of_the_mean_size": 8.6, "mean_absolute_difference_in_changes_between_members_as_percent_of_their_mean_size": 16.8}, "rev-vdW-DF2 against r²SCAN+rVV10": {"on_each_member's_sign": {"agree": 2, "disagree": 0}, "on_each_pair's_order": {"agree": 1, "disagree": 0}, "mean_difference": 0.175, "mean_absolute_difference_as_percent_of_the_mean_size": 18.9, "mean_absolute_difference_in_changes_between_members_as_percent_of_their_mean_size": 17.9}, "ωB97M-V against r²SCAN+rVV10": {"on_each_member's_sign": {"agree": 2, "disagree": 0}, "on_each_pair's_order": {"agree": 1, "disagree": 0}, "mean_difference": 0.05, "mean_absolute_difference_as_percent_of_the_mean_size": 6.5, "mean_absolute_difference_in_changes_between_members_as_percent_of_their_mean_size": 12.6}, "RPBE against r²SCAN+rVV10": {"on_each_member's_sign": {"agree": 1, "disagree": 1}, "on_each_pair's_order": {"agree": 1, "disagree": 0}, "mean_difference": 0.915, "mean_absolute_difference_as_percent_of_the_mean_size": 98.9, "mean_absolute_difference_in_changes_between_members_as_percent_of_their_mean_size": 43.2}}}, {"quantity": "the reaction energy, in eV", "methods_and_checks": ["A model of a step in thermal atomic layer etching. Materials and reagents are varied systematically, so this pair needn't be a known or workable etch. A star marks what is bound to the surface. Each gas is the one written molecule, though some would condense or form dimers, as those of Al and Ga do strongly. Plane-wave PAW DFT on slabs in the DFT code, with no zero-point terms. A learned potential proposed the structures, r²SCAN+rVV10 converged them, and any other method is a single point on those. This sort missed our check against the temperatures at which chlorosilanes begin to exchange Cl for F on fluoride powders, which tests only an order. Over 14 cases, the path's highest point over the free reagent in r²SCAN+rVV10 put 16 of 22 like pairs (73%) in the measured order, where the mark was 75% and chance gives 50%. No other reagent or sort of surface was tested. Si(CH₃)₄, which doesn't react, lay above SiCl₄ on 5 of the 5 fluorides that have both values, where the mark was 5 of 6. No single step's measured barrier was found. RPBE has no dispersion term, so can put a state that dispersion binds, as it does a large adsorbed molecule, far too high. The methods' agreement is therefore also counted without it. A search with twice the effort and another seed led DFT to a highest saddle or a product over 0.1 eV lower in 8 of 28 repeated cases (by up to 1.19 eV), and to another sort of outcome in 3. On bare oxides alone, it found a lower one in 4 of 7. "], "members": [{"member": "amorphous Al₂O₃ with 7.2 F per nm²", "note": "F* + In(CH₃)₃ → CH₃* + InF(CH₃)₂. It's on the prepared surface, which can rebuild to a lower form. The surface after is in the lowest form that was found with the ligand on that atom, and not the path's own. In that form the metal atom has moved by 2.9 Å, and the value includes that. Its own record lists a doubt.", "r²SCAN+rVV10": 0.45, "rev-vdW-DF2": 0.22, "RPBE": 0.04, "HSE06-D3(BJ)": 0.5, "ωB97M-V": 0.38}, {"member": "fluorinated α-Al₂O₃(0001), with 10.2 F per nm²", "note": "F* + In(CH₃)₃ → CH₃* + InF(CH₃)₂. It's on the prepared surface, which can rebuild to a lower form. Its own record lists a doubt.", "r²SCAN+rVV10": 0.36, "HSE06-D3(BJ)": 0.35, "rev-vdW-DF2": 0.28, "RPBE": 0.33, "ωB97M-V": 0.39}, {"member": "fluorinated α-Al₂O₃(0001), with 15.3 F per nm²", "note": "F* + In(CH₃)₃ → CH₃* + InF(CH₃)₂. Its own record lists a doubt.", "r²SCAN+rVV10": 1.64, "HSE06-D3(BJ)": 1.58, "rev-vdW-DF2": 1.53, "RPBE": 1.7, "ωB97M-V": 1.65}], "agreement": {"margin": 0.03, "all methods but RPBE": {"on_each_member's_sign": {"agree": 3, "disagree": 0}, "on_each_pair's_order": {"agree": 2, "disagree": 1}}, "all methods": {"on_each_member's_sign": {"agree": 3, "disagree": 0}, "on_each_pair's_order": {"agree": 2, "disagree": 1}}, "rev-vdW-DF2 against r²SCAN+rVV10": {"on_each_member's_sign": {"agree": 3, "disagree": 0}, "on_each_pair's_order": {"agree": 2, "disagree": 1}, "mean_difference": -0.14, "mean_absolute_difference_as_percent_of_the_mean_size": 17.1, "mean_absolute_difference_in_changes_between_members_as_percent_of_their_mean_size": 11.7}, "HSE06-D3(BJ) against r²SCAN+rVV10": {"on_each_member's_sign": {"agree": 3, "disagree": 0}, "on_each_pair's_order": {"agree": 3, "disagree": 0}, "mean_difference": -0.00667, "mean_absolute_difference_as_percent_of_the_mean_size": 4.9, "mean_absolute_difference_in_changes_between_members_as_percent_of_their_mean_size": 8.6}, "ωB97M-V against r²SCAN+rVV10": {"on_each_member's_sign": {"agree": 3, "disagree": 0}, "on_each_pair's_order": {"agree": 2, "disagree": 0, "too_close_to_tell": 1}, "mean_difference": -0.01, "mean_absolute_difference_as_percent_of_the_mean_size": 4.5, "mean_absolute_difference_in_changes_between_members_as_percent_of_their_mean_size": 7.8}, "RPBE against r²SCAN+rVV10": {"on_each_member's_sign": {"agree": 3, "disagree": 0}, "on_each_pair's_order": {"agree": 2, "disagree": 1}, "mean_difference": -0.127, "mean_absolute_difference_as_percent_of_the_mean_size": 20.4, "mean_absolute_difference_in_changes_between_members_as_percent_of_their_mean_size": 36.7}}}]}